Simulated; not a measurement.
{"formula": "LiSr3RuO6", "space_group": "R-3c", "property": "surface energy and band edges", "of": {"face": "(0 1 -1 2)", "termination": "half a plane of LiSr, with O at 0.64 Å beneath it as cut"}, "method": {"name": "r²SCAN on a slab, with HSE06 for the band edges that are marked so", "program": "dft", "known_error": "Magnets with a gap are untested, and on ten faces of other crystals ionisation energies were on average 0.8 eV too low in r²SCAN and 0.4 eV off in HSE06, and up to 1.7 and 1.1 too low."}, "notes": ["The slab was started in the crystal's magnetic order, and no other was tried at the face.", "The moments are sizes, for each element's outermost atoms, however deep those lie. Each is within a sphere whose radius is about 0.4 of its atom's shortest bond, so a change in that bond at the face changes the value by that alone.", "The cut leaves half of one plane on each side, and a face that ends in a whole plane can have very different values.", "The cut breaks 18.6 Sr–O (2.49 to 2.77 Å) and 9.3 Li–O (2.26 Å) bonds per nm², for the two new faces together.", "The slab's atoms weren't shaken in DFT, so any distortion that orders the orbitals at the face may have been missed. In our tests with a U on six faces whose ions have a choice of orbitals, shaking lowered two surface energies, by 12 and 23%.", "The slab is bare and stoichiometric. A learned potential (PET-OMat) chose its cut and starting positions, from which r²SCAN relaxed it, with its middle held. A reconstruction may have been missed.", "The remaining notes are on the crystal's structure and ground state.", "r²SCAN can choose the wrong magnetic order, or give one to a crystal that really has none."], "caution": "The crystal's structure or ground state is in some doubt; see the notes after the results.", "structure": {"cell": {"a": 9.643, "c": 11.088}, "sites": [["Li", "6a", 0, 0, 0.25], ["Sr", "18e", 0.3587, 0, 0.25], ["Ru", "6b", 0, 0, 0], ["O", "36f", 0.0216, 0.1739, 0.395]], "relaxed_in": "r²SCAN", "starting_structure": "a calculated one from the Materials Project", "slab": {"atoms": 110, "thickness_A": 23.1, "surface_cell": {"a": 6.68, "b": 9.64, "gamma": 90.0}}}, "values": {"surface_energy_J_per_m2": 1.07, "ionisation_energy_eV": 3.09, "electron_affinity_eV": 1.46, "ionisation_energy_hse06_eV": 4.01, "electron_affinity_hse06_eV": 1.08, "gap_at_face_eV": 1.62, "tensile_surface_stress_averaged_over_directions_N_per_m": 0.2, "outer_atoms_move_out_from_slab_middle_A": {"Li": -0.33, "Sr": -0.2}, "moment_within_spheres_of_topmost_atoms_μB": {"Ru": 1.5}, "their_moment_within_spheres_in_the_crystal_μB": {"Ru": 1.57}}, "ground_state": {"method": "r²SCAN", "program": "dft", "energy_above_hull_meV_per_atom": 0, "magnetic_order": "antiferromagnetic"}, "notes_on_the_results": {"notes": ["The remaining notes are on the crystal's structure and ground state.", "Without a U, the gap in r²SCAN of a compound with moments on an open d shell can be several times too narrow.", "The ground state leaves out spin–orbit coupling, which is strong on Ru, and can change or remove the moments, and with them the order and any gap."]}, "run_times": {"this_property": ["The learned potential PET-OMat, first guess at the structure, which DFT may not use (22 atoms): 14 s on 4 vCPUs (AMD EPYC).", "The learned potential PET-OMat, screening and relaxations of candidate slabs, 4 runs: from 1.8 min (at most 200 atoms, 2 faces) to 6.1 min (at most 96 atoms, 10 faces) on 16 vCPUs, summing to 12 min.", "r²SCAN relaxation in a fixed cell (66 atoms, 6 k-points, spin-polarised, cell with vacuum, 6 steps): 6 s on one H100 GPU.", "r²SCAN relaxation in a fixed cell, 5 runs (spin-polarised, cell with vacuum): from 45 s (66 atoms, 6 k-points, 6 steps) to 3.3 min (132 atoms, 4 k-points, 8 steps) on 16 vCPUs, summing to 12 min.", "r²SCAN single point, 4 runs (spin-polarised): from 29 s (22 atoms, 54 k-points) to 3.1 min (66 atoms, 9 k-points, cell with vacuum) on 4 vCPUs, summing to 5.0 min.", "r²SCAN single point, 12 runs (spin-polarised): from 21 s (44 atoms, 36 k-points) to 9.7 min (66 atoms, 81 k-points, cell with vacuum) on 16 vCPUs, summing to 27 min.", "r²SCAN single point with band energies, 3 runs (9 k-points, spin-polarised, cell with vacuum): from 2.3 min (110 atoms, bands at 17 k-points) to 12 min (132 atoms, bands at 14 k-points) on 16 vCPUs, summing to 17 min.", "r²SCAN single point with band energies (22 atoms, 3×3×3 k-mesh, bands at 1 k-point, spin-polarised): 24 s on 4 vCPUs (Intel Xeon).", "HSE06 single point with band energies (22 atoms, 3×3×3 k-mesh, bands at 2 k-points, spin-polarised): 44 s on 16 vCPUs (AMD EPYC).", "HSE06 single point, 3 runs (4 k-points, spin-polarised, cell with vacuum): from 2.2 min (66 atoms) to 4.1 min (88 atoms) on 16 vCPUs, summing to 9.1 min.", "Together these used 21 vCPU-hours and 6 s of an H100.", "These runs were for 4 cuts of its faces together."]}}